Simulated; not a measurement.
{"formula": "Ag2VF7", "space_group": "C2/c", "property": "relaxed structure and formation energy", "method": {"name": "r²SCAN", "program": "dft", "known_error": "On oxides and halides in our tests, it missed measured formation enthalpies by 0.07 eV per atom and volumes by 1% on average. Its competing phases and elements may have used any of our builds. Put on one zero, their energies agreed within 0.13 meV per atom in nine of ten, but about one magnetic run in fifty ended in another state."}, "notes": ["The hull is built from a list of measured and predicted phases of these elements, in the same method. Most of those were relaxed by a learned potential and then loosely by DFT, which in a few left the potential's cell as it was.", "In our tests the cohesive energies of 22 transition metals missed by 0.4 eV per atom on average, and a compound carries its elements' errors in proportion.", "A label such as F1 counts that element's sites, in the structure's order.", "The formation energy is relative to fcc Ag, bcc V and F₂ molecules.", "Our list of phases has no other structure of this formula, so none was compared.", "r²SCAN puts Cu's and Ag's filled d levels too high, so such a compound's gap is typically 1 to 2 eV too narrow, and can close."], "caution": "Some of these results are doubtful; see the notes after them.", "structure": {"cell": {"a": 11.578, "b": 7.918, "c": 7.914, "beta": 129.83}, "sites": [["Ag", "8f", 0.2009, 0.1248, 0.3415], ["V", "4e", 0, 0.7357, 0.25], ["F", "4e", 0, 0.2479, 0.25], ["F", "8f", 0.1032, 0.0974, 0.9542], ["F", "8f", 0.1044, 0.4192, 0.9598], ["F", "8f", 0.1351, 0.2516, 0.7105]], "relaxed_in": "r²SCAN", "before_relaxation": {"source": "a calculated one from the Alexandria database", "space_group": "C2/c", "cell": {"a": 11.824, "b": 8.289, "c": 8.197, "beta": 128.94}, "sites": [["Ag", "8f", 0.2021, 0.1222, 0.3476], ["V", "4e", 0, 0.7255, 0.25], ["F", "4e", 0, 0.2311, 0.25], ["F", "8f", 0.1013, 0.1146, 0.9472], ["F", "8f", 0.1055, 0.4271, 0.9527], ["F", "8f", 0.1321, 0.2688, 0.7045]]}}, "values": {"formation_energy_eV_per_atom": -2.221, "energy_above_hull_meV_per_atom": 56, "cohesive_energy_eV_per_atom": 3.88, "band_gap_eV": 0.47, "gap_is_direct": true, "least_direct_gap_eV": 0.47, "density_g_per_cm3": 4.76, "volume_Å3_per_atom": 13.93, "magnetic_order": "none", "dimensions_of_bonding": 3, "is_polar": false, "nearest_neighbours_Å": {"V–F": 1.78, "Ag–F": 2.17}, "neighbours": {"Ag": "5 F at 2.17 to 2.54 Å and 1 Ag at 2.80 Å [2 more F at 3.02 to 3.09 Å]", "V": "6 F (4 at 1.78 and 2 at 1.82 Å) [VF₆ octahedron, angles 87 to 93°]", "F1": "2 Ag at 2.17 Å (127° apart)", "F2": "1 V at 1.82 Å and 2 Ag at 2.51 and 2.54 Å", "F3": "1 V at 1.78 Å and 1 Ag at 2.38 Å (V–F–Ag 152°)", "F4": "1 V at 1.78 Å and 1 Ag at 2.40 Å (V–F–Ag 153°)"}, "shortest_distances_of_other_pairs_Å": {"Ag–V": 3.64}, "lowest_mixture_of_other_formulas": [{"formula": "AgVF6", "space_group": "R-3", "share_of_atoms": 0.8, "formation_energy_eV_per_atom": -2.557, "structure_is_from": "Alexandria"}, {"formula": "AgF", "space_group": "P6_3/mmc", "share_of_atoms": 0.2, "formation_energy_eV_per_atom": -1.159, "structure_is_from": "our own calculations"}], "energy_above_that_mixture_meV_per_atom": 56}, "notes_on_the_results": {"notes": ["DFT reaches this structure both by itself and after a learned potential has taken the relaxation's first steps. No distortion of lower symmetry was looked for, except any that an order of spins or orbitals brings, so the crystal may be unstable against one.", "With a gap as narrow as this crystal's, r²SCAN can put the wrong valley lowest, as it does in Ge.", "Through its 5 F, Ag shares corners with 3 Ag (Ag–F–Ag 122 to 127°) and 4 V. Through its 6 F, V shares corners with 8 Ag.", "The AgF in the mixture lies 20 meV per atom below a measured form, which is in space group Fm-3m (COD 9008598).", "No lower state came from starting with parallel or opposed spins.", "The band gap is direct, at the zone-boundary point k = (1, 0, 0). Here k is in the reciprocal axes of the conventional cell."]}, "run_times": {"relaxation_and_ground_state": ["The learned potential PET-OMat, first guess at the structure, which DFT may not use (20 atoms): 13 s on 4 vCPUs (AMD EPYC).", "r²SCAN single point, 3 runs (20 atoms): from 12 s (48 k-points, light settings) to 25 s (32 k-points, spin-polarised) on 4 vCPUs, summing to 54 s.", "r²SCAN single point, 5 runs (20 atoms): from 9 s (48 k-points, spin-polarised, light settings) to 12 s (192 k-points) on 16 vCPUs (AMD EPYC), summing to 53 s.", "r²SCAN relaxation, 3 runs (20 atoms): from 9 s (4×4×4 k-mesh, 2 steps) to 30 s (63 k-points, 15 steps) on 16 vCPUs (AMD EPYC), summing to 52 s.", "r²SCAN single point with band energies, 2 runs (20 atoms, 96 k-points): 10 s (bands at 5 k-points) and 18 s (bands at 142 k-points) on 16 vCPUs (AMD EPYC).", "Together these used 40 vCPU-minutes."]}}